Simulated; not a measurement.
{"formula": "GeI2", "space_group": "P-3m1", "property": "relaxed structure and ground state", "method": {"name": "PBE+D3", "program": "dft", "in_general": "The crystal is relaxed with density functional theory in a plane-wave PAW code, using PBE+D3, with spin. That is PBE, a GGA functional, with the D3(BJ) correction for dispersion forces. DFT starts from a learned potential's guess (PET-MAD or PET-OMat) where that lies near the starting structure, and from the starting structure too where the guess goes far. A few collinear magnetic orders are tried wherever a moment survives, and the relaxation keeps the starting symmetry unless such an order lowers it. All this is at 0 K, for perfectly ordered crystals, without zero-point energy, spin–orbit coupling or a Hubbard U.", "caveats": ["Spin–orbit coupling, which is left out, may narrow this gap. In our tests on 207 iodides, pooled over methods from PBE and r²SCAN to hybrids and G₀W₀, it took 0.2 eV off the gap in the median, and up to 0.5."]}, "structure": {"cell": {"a": 4.215, "c": 6.846}, "sites": [["Ge", "1a", 0, 0, 0], ["I", "2d", "1/3", "2/3", 0.2562]], "relaxed_in": "PBE+D3", "starting_structure": "a calculated one from the Materials Cloud three-dimensional crystals database, as copied in the data set Massive Atomic Diversity", "before_relaxation": {"space_group": "P-3m1", "cell": {"a": 4.191, "c": 6.873}, "sites": [["Ge", "1a", 0, 0, 0], ["I", "2d", "1/3", "2/3", 0.252]]}}, "values": {"volume_Å3_per_atom": 35.1, "density_g_per_cm3": 5.15, "formation_energy_eV_per_atom": -0.345, "band_gap_eV": 1.91, "least_direct_gap_eV": 1.93, "magnetic_order": "none"}, "notes_on_the_results": {"notes": ["Relaxed GeI₂: space group P-3m1, 3 atoms in the primitive cell, 35.10 Å³ per atom, 5.15 g/cm³", "Neighbours: Ge has 6 I at 3.00 Å [GeI₆ octahedron]. I has 3 Ge at 3.00 Å.", "The strongest bonds, judged by their lengths, form layers, and the shortest contact between those is I–I at 4.13 Å.", "Formation energy: −0.345 eV per atom, from Ge (space group Fd-3m) and solid I₂ (space group Cmce).", "Magnetism: no moments survive from a start with parallel spins.", "Band gap (PBE+D3): 1.91 eV, indirect, from a point near k = (0.08, 0, 0.45) to A. At their nearest, the two edges' k-points lie 0.15 Å⁻¹ apart. The least direct gap is 1.93 eV, at A. Spin–orbit coupling, which is left out, may narrow this gap. In our tests on 207 iodides, pooled over methods from PBE and r²SCAN to hybrids and G₀W₀, it took 0.2 eV off the gap in the median, and up to 0.5. Here k is in the reciprocal axes of the conventional cell."]}, "run_times": {"this_calculation": ["PBE+D3 single point (3 atoms, 108 k-points, spin-polarised): 3 s on 4 vCPUs (AMD EPYC).", "PBE+D3 relaxation, 2 runs (3 atoms): 5 s (108 k-points, 6 steps) and 6 s (450 k-points, 4 steps) on 4 vCPUs (AMD EPYC).", "PBE+D3 single point with band energies, 5 runs (3 atoms, 144 k-points): from 3 s (bands at 19 k-points) to 4 s (bands at 69 k-points) on 4 vCPUs (AMD EPYC), summing to 16 s.", "s-dftd3, D3 dispersion energies at several volumes (3 atoms): 1 s on 4 vCPUs (AMD EPYC).", "Together these used 2.1 vCPU-minutes."]}}